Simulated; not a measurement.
{"material": "amorphous Ga₁₀Te₇₂Se₁₈", "family": "selector and phase-change alloys", "design": {"base": "Te", "second": "Se", "second_percent": 18, "third": "Ga", "third_percent": 10, "fourth": null, "fourth_percent": 0}, "nominal_atomic_percent": {"Ga": 10.0, "Se": 18.0, "Te": 72.0}, "method": "One cell of this glass, which learned potentials quenched from the melt and DFT then relaxed. One cell's values scatter about the glass's. The melts were cooled under a load, which was chosen to bring six trial glasses near their measured densities. So fast a quench leaves more disorder than a real glass has, and the composition may really crystallise or unmix. VASP then calculated the cells in r²SCAN+rVV10 at one k-point, without spin. A cell counts as relaxed if no force is over 0.15 eV/Å. A learned potential proposes how the ions follow a strain or a field, and directions in which it slides are pinned. That can leave one cell's modulus a fifth too high. The moduli are Voigt's averages, an upper bound. Neighbours are counted within 0.4 Å of the sum of their covalent radii but not across four-membered rings, and their means are over the atoms. The mean bond length averages each kind of bond's median. The formation energy is from the elements' crystals and molecules, whose runs had their own cutoff and k-meshes, with no correction. The electrons' responses are plain r²SCAN's. The spectrum is of independent electrons on a finer mesh, with the empty bands raised by HSE06's shift. Tauc's line is fitted where α is 100,000 to 400,000 per cm. The index is at 1550 nm, from that spectrum alone. The index leaves out the defects' absorption, below the Tauc gap or under 0.25 eV in r²SCAN. A nearly gapless cell's index can be a fifth from the others'.", "check_against_measurements": {"summary": "Against measurements on chalcogenide films and glasses, this method's mean error, and its root-mean-square error in a change, were: density 3% low and 4% (32 cases, and 1 with no value); Young's modulus 14% low and 20% (32 cases); index 7% high and 11% (18 cases); dielectric constant κ 4% high and 24% (8 cases, and 2 with no value); Tauc gap 22% low and 29% (27 cases). Over amorphous materials of all sorts, they were 1% high and 2% for 50 bond lengths, and 1% high and 13% for 53 coordination numbers. Between like materials the Tauc gap did no better than predicting no change. There were too few cases to judge dielectric constant κ. No formation energy or thermal conductivity was compared.", "properties": {"density": {"bar": "met", "least_change_taken_as_resolved": "10%"}, "Young's modulus": {"bar": "missed, with an error in a change of 20%, against a bar of 13% and 44% for predicting no change", "least_change_taken_as_resolved": "22%"}, "refractive index": {"bar": "missed, with an error in a change of 11%, against a bar of 3.5% and 22% for predicting no change", "least_change_taken_as_resolved": "13%"}, "mean bond length": {"bar": "missed, with an error in a change of 2.7% among films, against a bar of 2% and 22% for predicting no change", "least_change_taken_as_resolved": "4%"}, "mean coordination number": {"bar": "missed, with an error in a change of 13% (15% among films), against a bar of 10% and 69% for predicting no change", "least_change_taken_as_resolved": "17%"}}, "failed": {"Tauc gap, between like materials": "an error in a change of 29%, against a bar of 9% and 24% for predicting no change"}}, "atoms_in_the_cell": {"Ga": 10, "Se": 18, "Te": 72}, "density_g_per_cm3": 5.456, "youngs_modulus_gpa": 19.837, "mean_coordination": 2.62, "mean_bond_length_angstrom": 2.727, "formation_energy_ev_per_atom": -0.04, "bulk_modulus_gpa": 15.687, "shear_modulus_gpa": 7.693, "failures": [], "structure_from_the_learned_potential": {"cubic_cell_side_angstrom": 14.94, "positions_angstrom": {"Ga": [[12.188, 2.056, 10.561], [4.861, 6.177, 3.933], [12.264, 4.734, 12.388], [8.995, 5.256, 13.829], [2.518, 3.809, 2.536], [6.827, 2.725, 12.048], [10.814, 7.2, 6.236], [8.068, 3.128, 0.854], [12.267, 5.854, 9.297], [3.4, 3.61, 5.926]], "Se": [[10.477, 7.292, 8.59], [10.888, 4.111, 10.382], [7.611, 3.473, 9.899], [2.472, 1.371, 2.789], [5.316, 8.018, 13.955], [4.643, 4.771, 1.937], [8.821, 2.834, 13.469], [11.284, 5.616, 14.352], [1.65, 4.654, 4.59], [5.281, 5.057, 5.99], [7.85, 5.524, 0.994], [6.033, 0.425, 11.885], [5.006, 4.108, 12.874], [13.644, 2.747, 12.399], [7.963, 6.199, 11.887], [10.807, 0.236, 11.381], [13.558, 1.336, 8.756], [13.953, 5.225, 7.676]], "Te": [[1.098, 4.431, 0.421], [3.238, 13.636, 9.18], [3.174, 2.655, 11.907], [5.217, 3.011, 9.003], [10.173, 2.368, 2.306], [9.351, 5.414, 5.103], [13.275, 4.719, 3.544], [13.774, 3.069, 1.304], [12.435, 12.849, 0.588], [9.577, 10.81, 8.875], [7.176, 8.897, 6.643], [13.613, 6.774, 11.385], [1.107, 4.978, 11.303], [10.866, 13.148, 7.713], [7.292, 2.011, 4.176], [14.014, 14.382, 2.466], [2.036, 11.81, 3.09], [5.727, 0.517, 7.814], [11.597, 9.197, 2.63], [7.661, 12.414, 10.013], [2.091, 2.883, 8.035], [1.215, 12.301, 5.744], [1.413, 8.424, 6.541], [4.252, 6.303, 8.702], [4.285, 9.952, 3.522], [5.424, 12.863, 3.657], [12.866, 0.412, 13.958], [5.715, 2.055, 1.354], [6.764, 8.099, 3.917], [1.442, 10.032, 10.65], [3.983, 13.417, 0.382], [8.835, 2.052, 6.518], [4.058, 12.093, 6.906], [10.636, 5.408, 2.644], [14.29, 10.224, 3.077], [9.833, 14.529, 1.52], [10.962, 0.548, 5.622], [9.265, 14.923, 9.305], [1.864, 1.573, 14.142], [5.885, 9.975, 10.427], [8.964, 8.731, 0.478], [4.952, 10.534, 14.767], [14.008, 11.005, 13.773], [9.637, 12.445, 3.412], [1.819, 10.609, 14.61], [7.608, 8.518, 12.888], [0.431, 1.426, 4.388], [7.117, 6.878, 8.444], [10.418, 9.643, 5.208], [7.67, 12.909, 5.26], [10.667, 9.413, 11.255], [14.593, 9.023, 8.814], [12.714, 8.664, 14.593], [1.595, 0.368, 6.719], [2.992, 6.992, 11.244], [12.538, 10.467, 6.879], [4.698, 1.198, 5.253], [12.686, 2.57, 6.716], [13.399, 6.915, 5.819], [14.193, 14.064, 11.781], [8.43, 11.299, 14.457], [2.641, 7.571, 3.731], [1.807, 7.85, 14.53], [0.692, 12.495, 9.491], [3.75, 9.225, 7.599], [14.679, 7.681, 1.463], [1.845, 13.952, 12.977], [13.383, 12.649, 4.62], [6.602, 14.215, 0.936], [7.883, 14.406, 13.333], [10.695, 11.644, 12.781], [4.64, 11.69, 12.143]]}}, "structure_relaxed_by_dft": {"cubic_cell_side_angstrom": 15.098, "positions_angstrom": {"Ga": [[12.259, 2.098, 10.619], [5.02, 6.055, 3.999], [12.314, 4.729, 12.502], [9.078, 5.233, 13.966], [2.58, 3.906, 2.416], [6.862, 2.745, 12.193], [10.841, 7.186, 6.315], [8.087, 3.178, 0.833], [12.265, 5.943, 9.384], [3.51, 3.611, 5.996]], "Se": [[10.507, 7.409, 8.666], [10.93, 4.151, 10.492], [7.558, 3.478, 9.997], [2.544, 1.482, 2.768], [5.75, 8.342, 14.723], [4.664, 4.976, 1.831], [8.854, 2.797, 13.613], [11.369, 5.542, 14.515], [1.735, 4.719, 4.565], [5.496, 4.869, 5.984], [7.928, 5.574, 0.978], [5.971, 0.478, 12.061], [5.087, 4.192, 13.045], [13.704, 2.719, 12.505], [8.041, 6.282, 12.065], [10.868, 0.288, 11.458], [13.632, 1.422, 8.788], [14.012, 5.35, 7.803]], "Te": [[0.922, 4.442, 0.431], [3.097, 13.706, 9.673], [3.21, 2.824, 12.061], [5.173, 3.075, 9.098], [10.084, 2.332, 2.381], [9.413, 5.281, 5.261], [13.291, 4.78, 3.594], [13.97, 2.91, 1.518], [12.803, 12.782, 0.455], [9.606, 10.98, 8.883], [6.954, 8.929, 6.699], [13.645, 6.774, 11.481], [1.286, 5.201, 11.553], [10.95, 13.325, 7.735], [7.127, 1.767, 4.09], [14.325, 14.426, 2.125], [2.248, 11.758, 3.111], [5.718, 0.62, 7.843], [12.099, 8.96, 2.383], [7.657, 12.576, 10.037], [1.997, 3.136, 8.046], [1.266, 12.697, 5.749], [0.947, 8.983, 6.97], [4.165, 6.355, 8.819], [4.459, 9.662, 3.475], [5.562, 12.32, 3.823], [13.052, 0.369, 14.061], [5.665, 2.235, 1.261], [6.88, 8.027, 3.999], [1.117, 10.078, 10.977], [3.941, 13.844, 0.082], [8.649, 1.269, 6.472], [3.968, 12.396, 7.278], [10.603, 5.373, 2.768], [14.783, 10.373, 3.073], [9.784, 14.677, 1.496], [11.267, 0.502, 5.631], [9.355, 0.004, 9.397], [1.715, 1.653, 14.179], [5.873, 10.221, 10.329], [9.785, 8.853, 0.312], [5.26, 11.135, 14.781], [14.307, 10.949, 13.801], [9.811, 12.633, 3.413], [2.539, 10.833, 0.075], [7.828, 8.574, 13.145], [0.462, 1.61, 4.328], [6.918, 6.966, 8.598], [10.562, 9.49, 4.928], [7.811, 12.794, 5.297], [10.915, 9.941, 11.229], [14.146, 9.587, 9.073], [13.67, 8.461, 14.886], [1.56, 0.604, 6.771], [3.215, 7.122, 11.416], [12.391, 10.702, 6.662], [4.542, 1.09, 5.27], [12.742, 2.669, 6.758], [13.431, 6.916, 5.868], [14.171, 14.1, 11.864], [8.805, 11.35, 14.8], [2.69, 7.284, 4.397], [2.844, 8.006, 0.068], [0.565, 12.4, 9.482], [3.31, 9.748, 8.026], [0.56, 7.814, 1.813], [1.761, 14.198, 12.877], [13.777, 12.908, 4.429], [6.535, 14.574, 0.983], [7.698, 14.436, 13.496], [10.6, 12.158, 12.757], [4.388, 11.97, 11.801]]}}, "run_times": ["melt and quench on a learned NEP in LAMMPS, and an anneal on PET-MAD-S 1.6, 6 runs (100 atoms): 851 to 1,196 s each on 4 vCPUs (AMD EPYC).", "r²SCAN+rVV10 relaxation in VASP, 6 runs (100 atoms): 1,456 to 1,924 s each on 16 vCPUs (AMD EPYC, Intel Xeon).", "r²SCAN response to a field in VASP (100 atoms): 7,888 s on 16 vCPUs (AMD EPYC).", "r²SCAN+rVV10 force constants in VASP (100 atoms): 652 s on 16 vCPUs (AMD EPYC).", "r²SCAN+rVV10 elastic constants in VASP, 6 runs (100 atoms): 831 to 2,434 s each on 16 vCPUs (AMD EPYC).", "HSE06 levels in VASP, 4 runs (100 atoms): 167 to 277 s each on 16 vCPUs (AMD EPYC, Intel Xeon).", "r²SCAN optical spectrum in VASP, 4 runs (100 atoms): 436 to 644 s each on 16 vCPUs (AMD EPYC).", "r²SCAN response to a field in VASP, with no result, 3 runs: 73 to 144 s each on 16 vCPUs (AMD EPYC, Intel Xeon)."]}